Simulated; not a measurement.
{"formula": "La2Ti2O7", "space_group": "P2_1", "property": "the band gap in LAK, TASK, mTASK or HLE17, semilocal stand-ins for a hybrid", "method": {"name": "a meta-GGA made for gaps, starting from the crystal as relaxed in r²SCAN", "program": "VASP 6.6.1", "settings": {"functional": "mTASK"}, "run_in": "mTASK", "in_general": "Each meta-GGA is self-consistent on the ground state's structure and magnetic order, without spin–orbit coupling. Against measured gaps, our mean signed errors for s–p semiconductors and for insulators over 4.5 eV were: TASK +0.1 and −0.5 eV, mTASK +0.4 and +0.5, LAK −0.2 and −2.4, HLE17 −0.3 and −1.7, and r²SCAN −0.6 and −2.5. All were low for oxides with empty d shells, and TASK averaged −0.7 in oxides and fluorides. VASP gives the levels, and our own scripts find the band edges. Any check in GPAW calls Libxc through a wrapper of our own for LAK and HLE17, and makes some of its PAW files afresh."}, "values": {"band_gap_in_mTASK_in_eV": 3.96, "excess_of_the_least_direct_gap_over_the_band_gap_in_mTASK_in_eV": 0.02}, "structure": {"cell": {"a": 7.784, "b": 5.564, "c": 13.078, "beta": 98.57}, "sites": [["La", "2a", 0.1474, 0, 0.0819], ["La", "2a", 0.2267, 0.5906, 0.4026], ["La", "2a", 0.2792, 0.0963, 0.6148], ["La", "2a", 0.3505, 0.5429, 0.8894], ["Ti", "2a", 0.0318, 0.5845, 0.6193], ["Ti", "2a", 0.0775, 0.0533, 0.8225], ["Ti", "2a", 0.4168, 0.5491, 0.1741], ["Ti", "2a", 0.4726, 0.0858, 0.379], ["O", "2a", 0.0334, 0.3308, 0.5178], ["O", "2a", 0.0297, 0.8959, 0.686], ["O", "2a", 0.0864, 0.7929, 0.9076], ["O", "2a", 0.1033, 0.3861, 0.7266], ["O", "2a", 0.1216, 0.2734, 0.9303], ["O", "2a", 0.1741, 0.6319, 0.1952], ["O", "2a", 0.2233, 0.0508, 0.3924], ["O", "2a", 0.2733, 0.6612, 0.5932], ["O", "2a", 0.3274, 0.0217, 0.8084], ["O", "2a", 0.3834, 0.2782, 0.1028], ["O", "2a", 0.4033, 0.7633, 0.0611], ["O", "2a", 0.4381, 0.4001, 0.3154], ["O", "2a", 0.476, 0.3302, 0.5197], ["O", "2a", 0.4897, 0.8919, 0.2704]], "relaxed_in": "r²SCAN", "starting_structure": "a measured one from the Crystallography Open Database"}, "notes_on_the_results": {"notes": ["Band gap in mTASK, by VASP, on the structure that r²SCAN gave: 3.96 eV, indirect, from a point near k = (0, 0.18, 0) to Γ. At their nearest, the two edges' k-points lie 0.20 Å⁻¹ apart. The least direct gap is 3.98 eV, at Γ. Here k is in the reciprocal axes of the conventional cell.", "Band gap in r²SCAN itself, by our DFT code in the ground state: 3.31 eV, indirect, from a point near k = (0, 0.18, 0) to Γ."]}, "run_times": {"this_calculation": ["VASP, mTASK ground state and band-edge search (44 atoms, 18 k-points): 2.8 h on 16 vCPUs (AMD EPYC)."]}}